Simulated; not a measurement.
{"formula": "C16H20Br4CdN6O8", "space_group": "P-1", "property": "band gap", "method": {"name": "HSE06, without phonons or spin–orbit coupling, but for the values that name the coupling", "program": "dft"}, "notes": ["Coordinates of k are in the reciprocal axes of the conventional cell."], "structure": {"cell": {"a": 8.553, "b": 9.072, "c": 9.118, "alpha": 74.34, "beta": 83.51, "gamma": 62.53}, "sites": [["Cd", "1a", 0, 0, 0], ["C", "2i", 0.1753, 0.7558, 0.3341], ["C", "2i", 0.1816, 0.2489, 0.8166], ["C", "2i", 0.2666, 0.1625, 0.0463], ["C", "2i", 0.3417, 0.6226, 0.4238], ["C", "2i", 0.3924, 0.4486, 0.446], ["C", "2i", 0.427, 0.4863, 0.9739], ["C", "2i", 0.4494, 0.673, 0.4794], ["C", "2i", 0.4711, 0.2974, 0.0202], ["O", "2i", 0.0355, 0.8152, 0.4062], ["O", "2i", 0.0467, 0.6856, 0.7101], ["O", "2i", 0.1538, 0.8806, 0.8026], ["O", "2i", 0.1945, 0.7939, 0.1928], ["N", "2i", 0.1662, 0.1504, 0.9531], ["N", "2i", 0.2846, 0.3202, 0.8209], ["N", "2i", 0.3376, 0.2636, 0.969], ["H", "2i", 0.0463, 0.7304, 0.5986], ["H", "2i", 0.1171, 0.8018, 0.7764], ["H", "2i", 0.1098, 0.9817, 0.7161], ["H", "2i", 0.1379, 0.5673, 0.732], ["H", "2i", 0.1168, 0.2675, 0.7135], ["H", "2i", 0.2888, 0.101, 0.1662], ["H", "2i", 0.3013, 0.5611, 0.023], ["H", "2i", 0.4122, 0.5317, 0.8499], ["H", "2i", 0.4046, 0.7758, 0.0302], ["H", "2i", 0.4826, 0.2472, 0.1435], ["Br", "2i", 0.2358, 0.3849, 0.3786], ["Br", "2i", 0.3754, 0.9094, 0.4529]], "relaxed_in": "r²SCAN+rVV10", "starting_structure": "a measured one from the Crystallography Open Database"}, "values": {"band_gap_eV": 4.83, "gap_type": "indirect, but nearly direct", "valence_top_at": "zone-boundary point k = (0.5, 0, 0)", "conduction_bottom_at": "zone-boundary point k = (0.5, 0, −0.5)", "least_direct_gap_eV": 4.84, "least_direct_gap_at": "zone-boundary point k = (0.5, 0, −0.5)", "band_gap_with_spin_orbit_eV": 4.82}, "ground_state": {"method": "r²SCAN+rVV10", "program": "dft", "energy_above_hull_meV_per_atom": 267, "band_gap_eV": 3.93, "magnetic_order": "none"}, "notes_on_the_results": {"notes": ["The gap with spin–orbit coupling is HSE06's, less the 0.01 eV that the coupling takes from the gap in r²SCAN on this structure."], "on_the_method": {"known_error": "In our tests on crystals other than halides to which it gave 4 to 6 eV, HSE06 missed 14 measured band gaps by 0.4 eV on average, nearly always too narrow, and 28 edges of absorption by as much, either way."}}, "run_times": {"this_property": ["HSE06 single point with band energies (55 atoms, 8 k-points, bands at 6 k-points): 60 s on 16 vCPUs (AMD EPYC).", "r²SCAN single point, 2 runs (55 atoms): 14 s (3×3×3 k-mesh) and 30 s (64 k-points) on 16 vCPUs (AMD EPYC).", "r²SCAN single point with band energies, 2 runs (55 atoms, 3×3×3 k-mesh): 16 s (bands at 48 k-points) and 18 s (bands at 88 k-points) on 16 vCPUs (AMD EPYC).", "r²SCAN+SOC single point with band energies (55 atoms, 3×3×3 k-mesh, with a search for the band edges over many further k-points): 42 s on 16 vCPUs (AMD EPYC).", "Together these used 48 vCPU-minutes.", "Of these, the runs added for a study of the band edges with spin–orbit coupling (methods run: r²SCAN, r²SCAN+SOC) used 32 vCPU-minutes.", "A calculation may also rest on runs that weren't added for it."]}}